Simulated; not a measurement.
{"formula": "SrAg2Zn10", "space_group": "Fmmm", "property": "Bader charges", "method": {"name": "r²SCAN, with Bader's analysis of the density", "program": "our DFT code", "known_error": "In our tests on over 100 crystals, our DFT code's and VASP's mean charges of an element differed by 0.01 e in the median, and by about 0.3 e at most, in perchlorates, where our DFT code's match a calculation with all the electrons."}, "notes": ["Sites are numbered by element in the order of the structure's list, and are given only where an element's atoms differ by 0.05 e or more.", "A Bader charge is not an oxidation state: in a salt it's usually smaller, and in an alloy it also counts how the atoms share the space.", "Our own script averages the atoms' charges, and gives any maximum of the density on a bond between two like atoms of a non-metal or metalloid to those atoms.", "Electrons between the atoms, as in an electride, count as an atom's unless the density has a maximum there."], "values": {"mean_charges_e": {"Sr": 1.34, "Ag": -0.42, "Zn": -0.05}, "charges_of_unlike_sites_e": {"Zn1": -0.14, "Zn2": -0.06, "Zn3": 0.0}, "mean_basin_volumes_Å3": {"Sr": 18.4, "Ag": 18.8, "Zn": 16.2}}, "structure": {"cell": {"a": 5.286, "b": 12.656, "c": 13.016}, "sites": [["Sr", "4a", 0, 0, 0], ["Ag", "8e", 0.25, 0.25, 0], ["Zn", "8d", 0.25, 0, 0.25], ["Zn", "16m", 0, 0.1133, 0.3805], ["Zn", "16m", 0, 0.1782, 0.1802]], "relaxed_in": "r²SCAN", "starting_structure": "a calculated one from the Alexandria database"}, "ground_state": {"method": "r²SCAN", "program": "our DFT code", "energy_above_hull_meV_per_atom": 101, "magnetic_order": "none"}, "run_times": {"this_property": ["Our DFT code, r²SCAN single point with Bader charges (13 atoms, 384 k-points): 14 s on 16 vCPUs (AMD EPYC)."]}}